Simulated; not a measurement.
{"formula": "YPdGa", "space_group": "Pnma", "property": "surface energy and work function", "of": {"face": "(0 0 1)", "termination": "Ga, with Pd at 0.09 Å beneath it as cut"}, "method": {"name": "r²SCAN on a slab", "program": "dft", "known_error": "In our r²SCAN tests, work functions were 0.2 eV too low on average and up to 0.7 (37 faces of 16 crystals), and five elements' mean surface energies within 21% of measurement; compounds' are untested."}, "notes": ["The surface stress is rough: in our test on one face of a metal, it went from 0.8 to 1.9 N/m with the mesh and the thickness.", "The slab is bare and stoichiometric. A learned potential (PET-OMat) chose its cut and starting positions, from which r²SCAN relaxed it. A reconstruction may have been missed, and no other thickness was tried."], "caution": "The crystal's structure or ground state is in some doubt; see the notes after the results.", "values": {"surface_energy_J_per_m2": 1.55, "work_function_eV": 4.09, "tensile_surface_stress_averaged_over_directions_N_per_m": 0.7, "outer_atoms_move_out_from_slab_middle_A": {"Ga": -0.08}}, "structure": {"cell": {"a": 6.986, "b": 4.46, "c": 7.548}, "sites": [["Y", "4c", 0.015, 0.25, 0.2018], ["Pd", "4c", 0.2891, 0.25, 0.9085], ["Ga", "4c", 0.1826, 0.25, 0.5796]], "relaxed_in": "r²SCAN", "starting_structure": "a calculated one from the Materials Project", "slab": {"atoms": 24, "thickness_A": 15.1, "surface_cell": {"a": 4.46, "b": 6.99, "gamma": 90.0}}}, "ground_state": {"method": "r²SCAN", "program": "dft", "energy_above_hull_meV_per_atom": 0, "magnetic_order": "none"}, "notes_on_the_results": {"notes": ["The cut breaks 12.8 Pd–Ga (2.58 Å), 12.8 Y–Ga (3.08 to 3.15 Å) and 12.8 Y–Pd (2.93 to 3.34 Å) bonds per nm², for the two new faces together.", "Another cut of this face gives 1.56 J/m².", "The remaining notes are on the crystal's structure and ground state.", "Learned potentials relaxed some other structures of this formula and put them higher, and DFT didn't calculate them, so one may still be lower."]}, "run_times": {"this_property": ["The learned potential PET-OMat, first guess at the structure, which DFT may not use (12 atoms): 10 s on 4 vCPUs (AMD EPYC).", "The learned potential PET-OMat, screening and relaxations of candidate slabs, 3 runs (at most 112 atoms): from 67 s (1 face) to 5.5 min (13 faces) on 16 vCPUs (AMD EPYC), summing to 7.9 min.", "r²SCAN relaxation in a fixed cell, 6 runs (cell with vacuum): from 29 s (24 atoms, 45 k-points, 5 steps) to 1.9 min (48 atoms, 27 k-points, 6 steps) on 16 vCPUs (AMD EPYC), summing to 5.8 min.", "r²SCAN single point, 10 runs: from 24 s (12 atoms, 936 k-points) to 2.6 min (48 atoms, 52 k-points, cell with vacuum) on 16 vCPUs (AMD EPYC), summing to 8.5 min.", "Together these used 5.9 vCPU-hours.", "These runs were for 6 cuts of its faces together."]}}